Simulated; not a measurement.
{"formula": "Rb2NaP", "space_group": "P6_3/mmc", "property": "lattice thermal conductivity", "of": {"temperature_K": 600}, "method": {"name": "the phonons' Boltzmann equation with three-phonon, four-phonon and isotope scattering, and wave-like tunnelling between branches, on forces from r²SCAN+rVV10", "program": "The DFT code, phono3py 4.13 and FourPhonon 1.3, with our own scripts for the force constants", "known_error": "In our tests near 300 K, some in PBEsol, crystals that were too anharmonic for this method or had imaginary modes came out at 0.3 to 4 times the measured value."}, "notes": ["The crystal is taken as perfectly ordered, and any mixing of its elements on one kind of site, as in a solid solution, would usually lower the conductivity, and greatly if their masses differ widely.", "Wavevectors q are in the reciprocal axes of the conventional cell."], "caution": "Some of these results are doubtful; see the notes after them.", "values": {"conductivity_W_per_m_K": null}, "structure": {"cell": {"a": 5.275, "c": 10.976}, "sites": [["Rb", "4f", "1/3", "2/3", 0.5868], ["Na", "2b", 0, 0, 0.25], ["P", "2c", "1/3", "2/3", 0.25]], "relaxed_in": "r²SCAN+rVV10", "starting_structure": "a calculated one, made by putting other elements into a structure from the Materials Project or the Crystallography Open Database and relaxing it with the learned potential PET-OMat"}, "ground_state": {"method": "r²SCAN+rVV10", "program": "dft", "energy_above_hull_meV_per_atom": 0, "magnetic_order": "none"}, "notes_on_the_results": {"notes": ["The conductivity isn't settled, since in displacements as large as thermal motion's at 600 K the cubic forces are 32.6% of the harmonic ones, and we trust force constants of the lattice at rest only up to 30%. The fitted force constants give no imaginary phonon.", "Its phonons' widths are on average 11.7% of their frequencies, where we trust this perturbation theory only up to 8%. The solution itself came to 0.54 W/(m K), as a mean over directions. That and the figures below may be far off, and count as no values. In our tests, crystals that were too anharmonic mostly came out at 0.4 to 0.9 times their measured conductivities, but CuI at 4 times. The force constants were fitted to the forces in 78 randomly displaced supercells, with Born charges found by perturbation theory with r²SCAN.", "By direction, the solution came to 0.55 W/(m K) in the plane of a and b, and 0.51 along c.", "The heat capacity is 1.24 MJ/(m³ K). In displacements as large as classical thermal motion's, the cubic forces are 33% of the harmonic ones. The strongest bonds set that figure, which says little of a loosely held atom. Over all the modes, most of which carry little heat, the phonons' widths are on average 11.7% of their frequencies. Four-phonon collisions make 21% of the scattering of those that carry the heat.", "Half of the heat is carried by phonons below 39 cm⁻¹, and nine tenths below 142, in a spectrum that reaches 221 and whose widest gap runs from 99 to 111. Half is carried by free paths of over 3.8 nm, in modes that hold 2.1% of the heat capacity. Half is carried by phonons that are faster than 1.7 km/s, and half by those that live longer than 2.0 ps. These medians follow whichever modes still carry the heat, so more scattering can raise them.", "By frequency, in steps of 20 cm⁻¹ from zero, the shares of the heat are 23, 28, 20, 11, 3, 0, 4 and 8%, with 3% above 160. By branch, counted from the lowest at each wavevector, the first 6 carry 16, 19, 20, 7, 8 and 5%, and the other 18 together 26%.", "These are the 8 modes with the largest shares of the heat on this mesh of 1,183 wavevectors, each with its number of equivalent wavevectors, its frequency, speed and lifetime, and their joint share: branch 3 at q = (1/13, 0, 1/7), ×12, 24 cm⁻¹, 3.3 km/s, 7.2 ps, 4.8%; branch 3 at q = (1/13, 0, 0), ×6, 19 cm⁻¹, 3.4 km/s, 10.0 ps, 4.4%; branch 2 at q = (1/13, 0, 0), ×6, 11 cm⁻¹, 1.9 km/s, 23 ps, 3.2%; branch 1 at q = (1/13, 0, 1/7), ×12, 13 cm⁻¹, 1.8 km/s, 14 ps, 2.7%; branch 2 at q = (1/13, 0, 1/7), ×12, 14 cm⁻¹, 1.9 km/s, 9.9 ps, 2.2%; branch 1 at q = (1/13, 0, 0), ×6, 11 cm⁻¹, 1.9 km/s, 15 ps, 2.1%; branch 3 at q = (0, 0, 1/7), ×2, 13 cm⁻¹, 3.0 km/s, 22 ps, 1.9%; branch 3 at q = (1/13, 0, 2/7), ×12, 33 cm⁻¹, 3.0 km/s, 3.1 ps, 1.4%. The modes nearest Γ also stand for the longer waves that the mesh misses, so their shares, and those of the lowest frequencies, depend on the mesh. The four-phonon rates are sampled at random, so the lifetime and share of a mode that is scattered mostly that way can be far off.", "It would be 22% higher without four-phonon scattering, the same with one isotope of each element, and 1% lower by relaxation times, which treat every collision as resisting the flow. Tunnelling between modes gives 26% of it, or 0.14 W/(m K), which is left out of the shares of the heat above. Our own correction for the longest sound waves, which phono3py's mesh samples poorly, gives 7% of the conductivity. In grains of 100 nm, whose walls scatter every phonon, it is 0.50 W/(m K), or 93% as much. That includes 0.14 W/(m K) of tunnelling, which was calculated again with the walls' scattering added to the modes' widths. Of the heat in those grains, tunnelling aside, half is carried below 42 cm⁻¹ and nine tenths below 145, and the lowest three branches carry 50%. With tunnelling, the conductivity within such a grain is 0.51 W/(m K) along a, 0.51 along b and 0.47 along c. Tunnelling isn't calculated again for the mean values without four-phonon scattering and with one isotope of each element, but is held at 0.14 W/(m K).", "By the fitted force constants, the lowest optical mode at Γ is 53 cm⁻¹, moving the atoms mostly perpendicular to c, with 69% of its kinetic energy on Rb, 18% on P and 13% on Na; and the lowest mode of the waves that double the cell, at A, is 29 cm⁻¹, moving the atoms mostly perpendicular to c, with 77% of its kinetic energy on Rb and 13% on P. Under 40 cm⁻¹ the fit can be off by tens of cm⁻¹, and can hide a weak instability. A mode can be low because its atoms are heavy, so these shares needn't show which atom is held most loosely.", "At 600 K its phonons are strongly damped. Heat then also shifts their frequencies, which is left out, and can change the value by a third or more.", "A separate calculation of its harmonic spectrum, by frozen waves, found no imaginary mode at its own wavevectors.", "The remaining notes are on the crystal's structure and ground state.", "At its size, the gap in r²SCAN+rVV10 is typically 20 to 40% too narrow, by our tests, and can be under half the real one."]}, "run_times": {"this_property": ["Drawing of randomly displaced supercells: 1 s on 4 vCPUs (AMD EPYC).", "r²SCAN+rVV10 single point, 72 runs: from 5 s (24 atoms, 16 k-points) to 35 s (40 atoms, 2×2×2 k-mesh) on 16 vCPUs, summing to 17 min.", "r²SCAN+rVV10 single point, 10 runs (24 atoms, 2×2×2 k-mesh): 16 to 31 s each on 4 vCPUs (Intel Xeon), summing to 4.3 min.", "r²SCAN DFPT permittivity and Born charges with their ground state (8 atoms, 196 k-points, further k-points of its own for the field's response): 21 s on 16 vCPUs (Intel Xeon).", "phono3py and FourPhonon, phonon Boltzmann transport with three-phonon scattering and randomly sampled four-phonon processes, after a fit of force constants to given forces (8 atoms, 1,183 three-phonon q-points): 2.3 min on 16 vCPUs (AMD EPYC).", "Together these used 5.4 vCPU-hours."]}}